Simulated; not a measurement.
{"formula": "K7O2BrCl2", "space_group": "I4/mmm", "property": "orbital make-up of the electronic states", "method": {"name": "r²SCAN+rVV10, with Löwdin's projections of the states", "program": "our DFT code", "known_error": "In our tests on 61 crystals, our DFT code and VASP agreed within 0.05 eV on a centre and 1 point on a share nine times in ten, but another choice of orbitals often changes a share by 10 to 60% of itself, and typically moves a centre by 0.1 eV, or by 0.3 for an early metal's d and 0.7 for a metal's p."}, "notes": ["Our DFT code projects the states on free atoms' orbitals, made orthogonal by Löwdin's method, and our own script averages over energy, so counts and shares are approximate.", "A shell's centre is the mean energy of the middle 80% of its filled states, over all its element's atoms, and its marks are the means around their 10% and 90% points. Its count includes its share of the bonds, so a formally empty shell has one too.", "What a shell has below the lowest energy that is counted, as in the 2s bands of N, O and F, is left out, so its count can be short.", "Energies are from the valence-band top, and states are counted down to −12 eV, or −17 for K 3p. A shell may have gaps between its marks, so its centre is a mean and needn't be a level. Weight in a distant band can pull a mark far out, and the centre too.", "The shares of the highest filled and the lowest empty state are means over any states that are degenerate with them. Those within 0.3 eV can differ, since a flatter band nearby can outweigh that state.", "These states are calculated without spin–orbit coupling, which would split Br 4p.", "The remaining notes are on the crystal's structure and ground state.", "The gap in r²SCAN+rVV10 is typically 20 to 30% too narrow, by our tests."], "caution": "Some of these results are doubtful; see the notes after them.", "structure": {"cell": {"a": 5.094, "c": 25.925}, "sites": [["K", "2a", 0, 0, 0], ["K", "4e", 0, 0, 0.1965], ["K", "8g", 0, 0.5, 0.0986], ["O", "4e", 0, 0, 0.1004], ["Br", "2b", 0, 0, 0.5], ["Cl", "4e", 0, 0, 0.317]], "relaxed_in": "r²SCAN+rVV10", "starting_structure": "a calculated one from the Alexandria database"}, "values": {"filled_shells": {"K 3p": {"electrons_per_atom": 6.0, "centre_eV": -14.12, "lower_mark_eV": -14.8, "upper_mark_eV": -13.4}, "O 2p": {"electrons_per_atom": 5.4, "centre_eV": -0.55, "lower_mark_eV": -0.9, "upper_mark_eV": -0.2}, "Br 4p": {"electrons_per_atom": 5.7, "centre_eV": -4.15, "lower_mark_eV": -4.4, "upper_mark_eV": -4.0}, "Cl 3p": {"electrons_per_atom": 5.8, "centre_eV": -4.36, "lower_mark_eV": -4.5, "upper_mark_eV": -4.2}}, "shares_within_0.3_eV_of_the_valence_band_top_percent": {"O 2p": 93, "the rest": 7}, "shares_within_0.3_eV_of_the_conduction_band_bottom_percent": {"O 2p": 2, "Cl 3p": 2, "the rest": 96}, "shares_of_the_highest_filled_state_percent": {"O 2p": 94, "the rest": 5}, "shares_of_the_lowest_empty_state_percent": {"Cl 3p": 1, "the rest": 99}}, "ground_state": {"method": "r²SCAN+rVV10", "program": "our DFT code", "energy_above_hull_meV_per_atom": 21, "magnetic_order": "none"}, "notes_on_the_results": {"notes": ["The highest energy at which K 3p holds most of the states is −12.81 eV, and the next band begins 8.20 eV above that.", "The rest of the states lies in shells that aren't named, such as most elements' outer s, or in no orbital, as between the atoms. At the conduction-band bottom it is so large that the named shells are a poor description. Most metals' empty p shells aren't projected on, so their neighbours' counts and shares take in part of that weight."]}, "run_times": {"this_property": ["Our DFT code, r²SCAN+rVV10 single point with density of states (12 atoms, 5×5×5 k-mesh, 11×11×11 k-mesh for the density of states): 15 s on 16 vCPUs (AMD EPYC)."]}}